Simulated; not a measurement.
{"formula": "Sc5Se6", "space_group": "C2/m", "property": "optical response and colour of a metal", "method": {"name": "r²SCAN", "program": "dft", "known_error": "In our tests on 21 metals, its reflectance near 633 nm missed the measured one by 4 percentage points in the median, but by 19 to 28 in copper, TiN and AuAl₂, and in an earlier test by 38 in VN."}, "notes": ["The spectrum is that of independent particles, without local fields or spin–orbit coupling. The free electrons' damping isn't calculated, but taken as 0.1 eV. The transitions between bands are smeared by 0.1 eV, and their lifetimes, which would smooth peaks and dips, are left out.", "A reflectance is a flat surface's at normal incidence, and the colour is that of its mirror reflection in daylight. They and ε are means over polarisations. The film is free-standing and has that mean ε, and the sunlight is AM1.5G. The sphere is far smaller than the wavelength, and a value for a range is a mean over photon energy. The dip is the lowest clear local minimum from 390 to 750 nm, and its place is only rough.", "The lowest plasmon is taken as the first energy at which ε₁ rises through zero with an ε₂ under 2, or under 5 if that zero is sharp. The strongest peak of energy loss can lie far higher."], "structure": {"cell": {"a": 6.651, "b": 11.497, "c": 6.654, "beta": 109.53}, "sites": [["Sc", "2a", 0, 0, 0], ["Sc", "4g", 0, 0.3354, 0], ["Sc", "4h", 0, 0.1648, 0.5], ["Se", "4i", 0.2521, 0, 0.7463], ["Se", "8j", 0.2486, 0.3341, 0.7491]], "relaxed_in": "r²SCAN", "starting_structure": "a calculated one from the Alexandria database"}, "values": {"unscreened_plasma_energy_of_free_electrons_eV": 3.9, "least_unscreened_plasma_energy_over_polarisations_eV": 3.52, "polarisation_of_plasmon_and_onset": "in the direction in which the crystal conducts best", "lowest_plasmon_eV": 1.7, "interband_onset_eV": null, "width_of_clear_window_above_plasmon_eV": 0.0, "reflectance_percent": {"450 nm": 21, "550 nm": 14, "633 nm": 9, "650 nm": 8}, "permittivity_at_633_nm": {"ε1": 2.2, "ε2": 1.6}, "dip_in_reflectance": {"wavelength_nm": 640, "reflectance_percent": 8}, "interband_ε2": {"0.5 eV": 16, "0.75 eV": 16, "1 eV": 5.0, "1.25 eV": 2.4, "1.5 eV": 1.7, "2 eV": 1.3, "3 eV": 3.9, "5 eV": 8.1}, "colour_CIELAB": {"L*": 43, "a*": -5, "b*": -17, "C*": 18}, "sunlight_absorbed_by_an_opaque_piece_percent": 59, "daylight_through_a_10_nm_film_percent": 82, "width_of_hyperbolic_range_eV": 0.0, "absorption_of_a_small_sphere_in_water_um2_per_um3": {"400 to 700 nm": 7.6, "700 to 1350 nm": 26}, "mean_interband_ε2_from_800_to_2500_nm": 8.7}, "ground_state": {"method": "r²SCAN", "program": "dft", "energy_above_hull_meV_per_atom": 0, "magnetic_order": "none"}, "notes_on_the_results": {"notes": ["The free electrons' plasma energy is 3.90 eV (4.4 at 41° from c, 3.7 along b and 3.5 at 21° from a). The plasmon is given for light polarised in the direction in which the crystal conducts best. With the transitions between bands, the lowest plasmon lies at 1.70 eV, where that polarisation's ε₁ rises through zero and ε₂, with the free electrons' part, is 1.8.", "Up to 8 eV, the mean ε₂ of the transitions between bands has local peaks of 25 at 0.6 eV, 8.3 at 4.9 eV and 6.8 at 7.6 eV. For light polarised in the direction in which the crystal conducts best, the ε₂ of the transitions between bands is already over 1 at 0.3 eV, the lowest energy that is looked at, so no onset is given. It is over 1 at the plasmon, so no clear window, in which it would stay under 1, opens there.", "Between 0.5 and 5 eV, a small sphere of it in water absorbs with its most prominent peak at 1.44 eV, where its cross-section for each volume is 66 μm² per μm³ and ε is −3.2 + 1.9i for the polarisation that absorbs most. The sphere's plasmon needs ε₁ near −3.5 and a small ε₂.", "From 7.62 eV to 7.68 eV, ε₁ is negative for one polarisation and positive for another. But to count as hyperbolic it has to be larger in size than ε₂ in both, and no such range is 0.05 eV wide. Within that stretch it comes nearest at 7.65 eV, where ε is −0.30 + 6.5i along b and 0.29 + 6.9i at 29° from c."]}, "run_times": {"this_property": ["r²SCAN single point with independent-particle optics (11 atoms, 256 k-points, 93 empty bands): 40 min on 16 vCPUs (AMD EPYC)."]}}